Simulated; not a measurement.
{"material": "amorphous Ge₂₃S₇₇", "family": "selector and phase-change alloys", "design": {"base": "S", "second": "Ge", "second_percent": 23, "third": null, "third_percent": 0, "fourth": null, "fourth_percent": 0}, "nominal_atomic_percent": {"Ge": 23.0, "S": 77.0}, "method": "One cell of this glass, which learned potentials quenched from the melt and DFT then relaxed. One cell's values scatter about the glass's. The melts were cooled under a load, which was chosen to bring six trial glasses near their measured densities. So fast a quench leaves more disorder than a real glass has, and the composition may really crystallise or unmix. VASP then calculated the cells in r²SCAN+rVV10 at one k-point, without spin. A cell counts as relaxed if no force is over 0.15 eV/Å. A learned potential proposes how the ions follow a strain or a field, and directions in which it slides are pinned. That can leave one cell's modulus a fifth too high. The moduli are Voigt's averages, an upper bound. Neighbours are counted within 0.4 Å of the sum of their covalent radii but not across four-membered rings, and their means are over the atoms. The mean bond length averages each kind of bond's median. The formation energy is from the elements' crystals and molecules, whose runs had their own cutoff and k-meshes, with no correction. The electrons' responses are plain r²SCAN's. The spectrum is of independent electrons on a finer mesh, with the empty bands raised by HSE06's shift. Tauc's line is fitted where α is 100,000 to 400,000 per cm. The index is at 1550 nm, from that spectrum alone. The index leaves out the defects' absorption, below the Tauc gap or under 0.25 eV in r²SCAN. A nearly gapless cell's index can be a fifth from the others'.", "check_against_measurements": {"summary": "Against measurements on chalcogenide films and glasses, this method's mean error, and its root-mean-square error in a change, were: density 3% low and 4% (32 cases, and 1 with no value); Young's modulus 14% low and 20% (32 cases); index 7% high and 11% (18 cases); dielectric constant κ 4% high and 24% (8 cases, and 2 with no value); Tauc gap 22% low and 29% (27 cases). Over amorphous materials of all sorts, they were 1% high and 2% for 50 bond lengths, and 1% high and 13% for 53 coordination numbers. Between like materials the Tauc gap did no better than predicting no change. There were too few cases to judge dielectric constant κ. No formation energy or thermal conductivity was compared.", "properties": {"density": {"bar": "met", "least_change_taken_as_resolved": "10%"}, "Young's modulus": {"bar": "missed, with an error in a change of 20%, against a bar of 13% and 44% for predicting no change", "least_change_taken_as_resolved": "22%"}, "refractive index": {"bar": "missed, with an error in a change of 11%, against a bar of 3.5% and 22% for predicting no change", "least_change_taken_as_resolved": "13%"}, "mean bond length": {"bar": "missed, with an error in a change of 2.7% among films, against a bar of 2% and 22% for predicting no change", "least_change_taken_as_resolved": "4%"}, "mean coordination number": {"bar": "missed, with an error in a change of 13% (15% among films), against a bar of 10% and 69% for predicting no change", "least_change_taken_as_resolved": "17%"}}, "failed": {"Tauc gap, between like materials": "an error in a change of 29%, against a bar of 9% and 24% for predicting no change"}}, "atoms_in_the_cell": {"Ge": 23, "S": 77}, "density_g_per_cm3": 2.443, "youngs_modulus_gpa": 10.114, "mean_coordination": 2.46, "mean_bond_length_angstrom": 2.191, "formation_energy_ev_per_atom": -0.174, "bulk_modulus_gpa": 9.21, "shear_modulus_gpa": 3.84, "failures": [], "structure_from_the_learned_potential": {"cubic_cell_side_angstrom": 14.097, "positions_angstrom": {"Ge": [[12.428, 2.074, 4.69], [6.435, 12.475, 7.863], [0.862, 13.678, 10.345], [3.672, 3.962, 5.565], [6.584, 12.807, 4.453], [6.208, 0.556, 2.23], [6.244, 10.649, 10.142], [6.441, 2.38, 13.318], [11.301, 4.801, 2.532], [11.872, 1.665, 1.217], [5.745, 5.162, 7.081], [6.399, 5.758, 12.369], [11.212, 10.574, 4.678], [4.715, 2.948, 11.129], [13.104, 3.709, 12.944], [8.271, 5.15, 8.387], [1.913, 10.387, 9.805], [12.935, 9.826, 11.416], [10.769, 3.025, 7.65], [1.756, 9.105, 12.953], [1.828, 1.905, 4.712], [3.902, 7.156, 0.465], [13.142, 2.669, 10.188]], "S": [[13.817, 2.544, 0.603], [3.573, 9.302, 8.677], [2.643, 10.831, 11.846], [8.082, 6.828, 11.31], [5.684, 4.638, 4.909], [7.653, 10.68, 8.403], [0.17, 8.972, 9.839], [10.048, 9.629, 12.767], [12.332, 11.99, 11.215], [2.016, 0.323, 3.138], [10.757, 1.508, 6.02], [14.048, 12.177, 4.458], [4.234, 2.662, 13.29], [8.145, 8.603, 2.646], [8.13, 11.269, 4.96], [1.651, 7.755, 5.103], [12.579, 3.997, 8.508], [7.016, 10.701, 12.253], [4.883, 8.841, 10.154], [9.594, 5.885, 3.471], [13.606, 0.807, 9.101], [5.726, 7.627, 13.387], [7.018, 6.866, 7.691], [3.225, 1.934, 9.806], [4.659, 2.159, 2.429], [10.175, 12.86, 1.185], [9.637, 1.897, 9.309], [1.337, 12.224, 8.711], [7.68, 0.159, 7.343], [8.989, 11.267, 12.144], [11.539, 8.388, 7.228], [12.263, 0.561, 3.088], [11.919, 11.66, 1.46], [12.752, 6.042, 1.313], [10.259, 8.8, 5.677], [4.861, 8.125, 3.37], [2.093, 7.12, 11.926], [7.359, 0.699, 0.328], [4.887, 5.144, 10.813], [7.344, 4.348, 13.835], [6.768, 3.517, 8.166], [0.837, 11.0, 3.06], [13.724, 9.464, 13.472], [4.356, 6.314, 2.468], [12.604, 4.24, 4.258], [2.702, 10.603, 3.912], [7.471, 0.712, 4.064], [2.643, 0.542, 11.269], [9.901, 12.358, 4.994], [9.207, 5.379, 10.42], [10.987, 0.058, 13.955], [2.966, 1.325, 1.627], [13.129, 10.902, 5.782], [2.896, 9.133, 0.753], [0.055, 1.502, 5.955], [2.348, 5.906, 13.562], [5.088, 12.462, 6.072], [2.313, 9.704, 5.65], [9.346, 0.031, 8.582], [11.574, 2.58, 11.784], [12.742, 6.856, 6.518], [2.052, 4.044, 4.055], [13.837, 13.0, 12.158], [5.496, 12.558, 2.512], [8.687, 6.819, 1.832], [3.552, 5.236, 7.419], [12.219, 5.723, 13.48], [9.807, 4.852, 6.822], [11.326, 10.021, 2.463], [5.159, 12.553, 9.676], [6.752, 8.041, 4.087], [3.556, 1.811, 6.113], [6.7, 1.93, 11.162], [0.649, 7.188, 6.785], [0.596, 3.745, 11.372], [10.968, 8.799, 11.114], [10.281, 3.199, 1.381]]}}, "structure_relaxed_by_dft": {"cubic_cell_side_angstrom": 14.117, "positions_angstrom": {"Ge": [[12.428, 2.096, 4.698], [6.472, 12.502, 7.881], [0.889, 13.683, 10.36], [3.672, 4.032, 5.552], [6.634, 12.826, 4.454], [6.253, 0.589, 2.242], [6.254, 10.642, 10.15], [6.456, 2.389, 13.312], [11.269, 4.806, 2.491], [11.901, 1.639, 1.224], [5.751, 5.202, 7.092], [6.39, 5.78, 12.35], [11.204, 10.512, 4.717], [4.719, 2.944, 11.12], [13.138, 3.692, 12.996], [8.291, 5.145, 8.407], [1.927, 10.385, 9.805], [12.943, 9.859, 11.419], [10.799, 3.022, 7.675], [1.736, 9.097, 12.96], [1.805, 1.989, 4.705], [3.885, 7.137, 0.439], [13.19, 2.667, 10.228]], "S": [[13.858, 2.579, 0.67], [3.569, 9.294, 8.652], [2.655, 10.823, 11.848], [8.065, 6.864, 11.272], [5.699, 4.692, 4.912], [7.69, 10.704, 8.433], [0.16, 8.983, 9.848], [10.074, 9.631, 12.818], [12.36, 12.032, 11.201], [2.001, 0.404, 3.136], [10.79, 1.484, 6.064], [14.023, 12.202, 4.634], [4.242, 2.661, 13.289], [8.143, 8.612, 2.643], [8.172, 11.28, 4.994], [1.709, 7.727, 5.1], [12.578, 4.031, 8.58], [7.04, 10.646, 12.262], [4.884, 8.836, 10.131], [9.506, 5.832, 3.41], [13.696, 0.833, 9.103], [5.698, 7.649, 13.371], [7.062, 6.885, 7.713], [3.215, 1.917, 9.809], [4.699, 2.203, 2.415], [10.217, 12.883, 1.226], [9.632, 1.942, 9.326], [1.355, 12.237, 8.714], [7.752, 0.145, 7.364], [8.994, 11.259, 12.228], [11.569, 8.356, 7.239], [12.309, 0.557, 3.114], [11.943, 11.67, 1.578], [12.682, 6.086, 1.267], [10.247, 8.731, 5.726], [4.842, 8.099, 3.353], [2.068, 7.123, 11.911], [7.421, 0.755, 0.341], [4.872, 5.15, 10.805], [7.342, 4.381, 13.816], [6.757, 3.528, 8.161], [0.783, 11.167, 3.124], [13.731, 9.524, 13.484], [4.353, 6.287, 2.446], [12.582, 4.256, 4.227], [2.657, 10.666, 3.904], [7.545, 0.709, 4.066], [2.666, 0.545, 11.296], [9.949, 12.349, 5.049], [9.2, 5.384, 10.456], [11.052, 14.115, 13.989], [2.98, 1.401, 1.639], [13.134, 10.767, 5.825], [2.847, 9.102, 0.765], [0.053, 1.618, 5.989], [2.326, 5.895, 13.538], [5.136, 12.491, 6.082], [2.357, 9.682, 5.614], [9.397, 0.053, 8.624], [11.628, 2.515, 11.835], [12.78, 6.839, 6.491], [2.05, 4.12, 4.031], [13.874, 13.004, 12.168], [5.501, 12.625, 2.513], [8.651, 6.83, 1.795], [3.55, 5.274, 7.432], [12.181, 5.689, 13.459], [9.824, 4.848, 6.825], [11.292, 10.0, 2.491], [5.165, 12.549, 9.687], [6.732, 8.059, 4.066], [3.553, 1.867, 6.084], [6.719, 1.935, 11.149], [0.676, 7.15, 6.755], [0.626, 3.737, 11.421], [10.986, 8.784, 11.167], [10.288, 3.169, 1.352]]}}, "run_times": ["melt and quench on a learned NEP in LAMMPS, and an anneal on PET-MAD-S 1.6, 6 runs (100 atoms): 1,222 to 1,445 s each on 4 vCPUs (AMD EPYC).", "r²SCAN+rVV10 relaxation in VASP, 6 runs (100 atoms): 386 to 576 s each on 16 vCPUs (AMD EPYC).", "r²SCAN response to a field in VASP, 4 runs (100 atoms): 955 to 3,408 s each on 16 vCPUs (AMD EPYC, Intel Xeon).", "r²SCAN+rVV10 force constants in VASP, 4 runs (100 atoms): 609 to 1,953 s each on 16 vCPUs (AMD EPYC).", "r²SCAN+rVV10 elastic constants in VASP, 6 runs (100 atoms): 952 to 1,793 s each on 16 vCPUs (AMD EPYC).", "HSE06 levels in VASP, 4 runs (100 atoms): 140 to 211 s each on 16 vCPUs (AMD EPYC, Intel Xeon).", "r²SCAN optical spectrum in VASP, 4 runs (100 atoms): 555 to 1,310 s each on 16 vCPUs (AMD EPYC, Intel Xeon)."]}